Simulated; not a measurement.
{"formula": "HfTiMnRu", "space_group": "F-43m", "property": "optical response and colour of a metal", "method": {"name": "r²SCAN", "program": "dft", "known_error": "In our tests on 21 metals, its reflectance near 633 nm missed the measured one by 4 percentage points in the median, but by 19 to 28 in copper, TiN and AuAl₂, and in an earlier test by 38 in VN."}, "notes": ["The spectrum is that of independent particles, without local fields or spin–orbit coupling. The free electrons' damping isn't calculated, but taken as 0.1 eV. The transitions between bands are smeared by 0.1 eV, and their lifetimes, which would smooth peaks and dips, are left out.", "A reflectance is a flat surface's at normal incidence, and the colour is that of its mirror reflection in daylight. They and ε are means over polarisations. The film is free-standing and has that mean ε, and the sunlight is AM1.5G. The sphere is far smaller than the wavelength, and a value for a range is a mean over photon energy. The dip is the lowest clear local minimum from 390 to 750 nm, and its place is only rough.", "These are the figures of the magnetic order that is given, and can change much with that order. The plasma energy and colour can be far off if the moments are false.", "The lowest plasmon is taken as the first energy at which ε₁ rises through zero with an ε₂ under 2, or under 5 if that zero is sharp. The strongest peak of energy loss can lie far higher. Over 8 eV ε₁ often grazes zero, so the plasmon can be many eV wide, and another zero could have counted. Its energy hasn't been tested against measurement.", "The remaining notes are on the crystal's structure and ground state.", "r²SCAN can give a metal moments that are too large, or that the real one lacks, and can choose the wrong order."], "structure": {"cell": {"a": 6.25}, "sites": [["Hf", "4a", 0, 0, 0], ["Ti", "4b", 0.5, 0.5, 0.5], ["Mn", "4c", 0.25, 0.25, 0.25], ["Ru", "4d", 0.75, 0.75, 0.75]], "relaxed_in": "r²SCAN", "starting_structure": "a calculated one from the Alexandria database"}, "values": {"unscreened_plasma_energy_of_free_electrons_eV": 4.8, "lowest_plasmon_eV": 10.44, "interband_onset_eV": null, "reflectance_percent": {"450 nm": 51, "550 nm": 51, "633 nm": 50, "650 nm": 52}, "permittivity_at_633_nm": {"ε1": 3.3, "ε2": 19}, "dip_in_reflectance": {"wavelength_nm": 610, "reflectance_percent": 50}, "interband_ε2": {"0.5 eV": 50, "0.75 eV": 35, "1 eV": 27, "1.25 eV": 33, "1.5 eV": 30, "2 eV": 19, "3 eV": 20, "5 eV": 14}, "colour_CIELAB": {"L*": 77, "a*": -1, "b*": 0, "C*": 1}, "sunlight_absorbed_by_an_opaque_piece_percent": 42, "daylight_through_a_10_nm_film_percent": 21, "absorption_of_a_small_sphere_in_water_um2_per_um3": {"400 to 700 nm": 11, "700 to 1350 nm": 4.8}, "mean_interband_ε2_from_800_to_2500_nm": 34}, "ground_state": {"method": "r²SCAN", "program": "dft", "energy_above_hull_meV_per_atom": 110, "magnetic_order": "ferrimagnetic"}, "notes_on_the_results": {"notes": ["The mean ε₁ first rises through zero at 1.04 eV, but with an ε₂ of 29 that is too damped to count as a plasmon. The lowest zero that is sharp, or has little loss, is the plasmon at 10.44 eV.", "Up to 8 eV, the mean ε₂ of the transitions between bands has a local peak of 36 at 1.4 eV. It is already over 1 at 0.3 eV, the lowest energy that is looked at, so no onset is given. A clear window, in which it stays under 1 just above the plasmon, is looked for only where the plasmon lies under 5 eV.", "The absorption of a small sphere of it in water has no strong, clear peak between 0.5 and 5 eV, but rises to 36 μm² per μm³ by 5 eV. The sphere's plasmon needs ε₁ near −3.5 and a small ε₂."]}, "run_times": {"this_property": ["r²SCAN single point with independent-particle optics (4 atoms, 15×15×15 k-mesh, 75 bands, k·p interpolation between the k-points, spin-polarised): 2.5 min on 4 vCPUs (Intel Xeon)."]}}